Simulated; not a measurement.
{"formula": "RbK2VO4", "space_group": "I-42m", "property": "relaxed structure and formation energy", "method": {"name": "r²SCAN", "program": "dft", "known_error": "On oxides and halides in our tests, it missed measured formation enthalpies by 0.07 eV per atom and volumes by 1% on average. Its competing phases and elements may have used any of our builds. Put on one zero, their energies agreed within 0.13 meV per atom in nine of ten, but about one magnetic run in fifty ended in another state."}, "notes": ["A learned potential took the relaxation's first steps, and DFT finished it. No distortion of lower symmetry was looked for, except any that an order of spins or orbitals brings, so the crystal may be unstable against one.", "The hull is built from a list of measured and predicted phases of these elements, in the same method. Most of those were relaxed by a learned potential and then loosely by DFT, which in a few left the potential's cell as it was.", "In our tests the cohesive energies of 22 transition metals missed by 0.4 eV per atom on average, and a compound carries its elements' errors in proportion.", "The formation energy is relative to bcc Rb, bcc K, bcc V and O₂ molecules.", "In a chromate or an alkali metal's vanadate, the gap in r²SCAN can be too wide, as four were by 15 to 23% in our tests."], "structure": {"cell": {"a": 6.447, "c": 7.368}, "sites": [["Rb", "2a", 0, 0, 0], ["K", "4d", 0, 0.5, 0.25], ["V", "2b", 0, 0, 0.5], ["O", "8i", 0.1551, 0.1551, 0.3674]], "relaxed_in": "r²SCAN", "before_relaxation": {"source": "a calculated one from the Alexandria database", "space_group": "I-42m", "cell": {"a": 6.519, "c": 7.602}, "sites": [["Rb", "2a", 0, 0, 0], ["K", "4d", 0, 0.5, 0.25], ["V", "2b", 0, 0, 0.5], ["O", "8i", 0.1566, 0.1566, 0.3692]]}}, "values": {"formation_energy_eV_per_atom": -2.327, "energy_above_hull_meV_per_atom": 38, "cohesive_energy_eV_per_atom": 4.64, "band_gap_eV": 4.27, "gap_is_direct": false, "least_direct_gap_eV": 4.38, "density_g_per_cm3": 3.02, "volume_Å3_per_atom": 19.14, "magnetic_order": "none", "dimensions_of_bonding": 3, "is_polar": false, "nearest_neighbours_Å": {"V–O": 1.72, "K–O": 2.59, "Rb–O": 3.05}, "neighbours": {"Rb": "8 O (4 at 3.05 and 4 at 3.29 Å) [distorted RbO₈ triangular dodecahedron]", "K": "4 O at 2.59 Å [KO₄, with angles of 96 and 141°]", "V": "4 O at 1.72 Å [VO₄ tetrahedron]", "O": "1 V at 1.72 Å, 2 K at 2.59 Å and 2 Rb at 3.05 and 3.29 Å"}, "shortest_distances_of_other_pairs_Å": {"Rb–V": 3.68, "K–K": 3.68, "Rb–K": 3.71, "K–V": 3.71}, "lowest_mixture_of_other_formulas": [{"formula": "Rb3K3V2O8", "space_group": "P1", "share_of_atoms": 0.667, "formation_energy_eV_per_atom": -2.362, "structure_is_from": "our own calculations"}, {"formula": "K3VO4", "space_group": "Pnma", "share_of_atoms": 0.333, "formation_energy_eV_per_atom": -2.372, "structure_is_by_analogy": true}], "energy_above_that_mixture_meV_per_atom": 38}, "notes_on_the_results": {"notes": ["Another structure of this formula, one from our own calculations in space group P2_1/m, lies 33 meV per atom below the crystal. That structure has a formation energy of −2.360 eV per atom and 18.7 Å³ per atom, and is listed with 16 atoms in its primitive cell. On its own mesh of k-points, that structure's gap is 4.4 eV in r²SCAN.", "No moments survive from a start with parallel spins.", "The band gap is indirect, from the zone-boundary point k = (0.5, 0.5, 0) to the zone-boundary point k = (0, 0, 1). The least direct gap lies at the zone-boundary point k = (0, 0, 1). Here k is in the reciprocal axes of the conventional cell."]}, "run_times": {"relaxation_and_ground_state": ["The learned potential PET-OMat, first guess at the structure, which DFT may not use (8 atoms): 8 s on 4 vCPUs (AMD EPYC).", "r²SCAN single point, 2 runs (8 atoms): 14 s (75 k-points, spin-polarised) and 17 s (256 k-points) on 4 vCPUs (Intel Xeon).", "r²SCAN relaxation (8 atoms, 75 k-points, 6 steps): 15 s on 4 vCPUs (Intel Xeon).", "r²SCAN single point with band energies, 3 runs (8 atoms, 75 k-points): from 10 s (bands at 10 k-points) to 19 s (bands at 59 k-points) on 4 vCPUs (Intel Xeon), summing to 41 s.", "Together these used 6.3 vCPU-minutes."]}}